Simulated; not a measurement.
{"formula": "Ti2WAu", "space_group": "P4/mmm", "property": "relaxed structure and formation energy", "method": {"name": "r²SCAN", "program": "our DFT code", "known_error": "On alloys and other crystals with few anions or none in our tests, it missed measured formation enthalpies by 0.05 eV per atom and volumes by 1.5% on average. Its competing phases and elements may have used any of our builds. Put on one zero, their energies agreed within 0.13 meV per atom in nine of ten, but about one magnetic run in fifty ended in another state."}, "notes": ["A learned potential took the relaxation's first steps, and DFT finished it. No distortion of lower symmetry was looked for, except any that an order of spins or orbitals brings, so the crystal may be unstable against one.", "The values with spin–orbit coupling rest on a further run, with no atom moved. All the others leave it out. In our tests on six compounds, our DFT code and VASP differed by 0.01 eV per atom on average in the coupling's effect on the formation energy.", "The hull is built from a list of measured and predicted phases of these elements, in the same method. Most of those were relaxed by a learned potential and then loosely by DFT, which in a few left the potential's cell as it was.", "In our tests the cohesive energies of 22 transition metals missed by 0.4 eV per atom on average, and a compound carries its elements' errors in proportion.", "The states at the Fermi level are averaged over about 0.1 eV.", "The formation energy is relative to ω-Ti (lower in r²SCAN than its usual form), bcc W and fcc Au.", "Our list of phases has no other structure of this formula, so none was compared."], "structure": {"cell": {"a": 3.225, "c": 6.274}, "sites": [["Ti", "2g", 0, 0, 0.2333], ["W", "1c", 0.5, 0.5, 0], ["Au", "1d", 0.5, 0.5, 0.5]], "relaxed_in": "r²SCAN", "before_relaxation": {"source": "a calculated one from the Alexandria database", "space_group": "P4/mmm", "cell": {"a": 3.25, "c": 6.275}, "sites": [["Ti", "2g", 0, 0, 0.2328], ["W", "1c", 0.5, 0.5, 0], ["Au", "1d", 0.5, 0.5, 0.5]]}}, "values": {"formation_energy_eV_per_atom": -0.286, "energy_above_hull_meV_per_atom": 36, "cohesive_energy_eV_per_atom": 5.48, "band_gap_eV": 0.0, "states_at_fermi_level_per_eV_per_atom": 0.8, "unenhanced_sommerfeld_coefficient_mJ_per_K2_per_mol_of_atoms": 1.88, "density_g_per_cm3": 12.13, "volume_Å3_per_atom": 16.32, "magnetic_order": "none", "formation_energy_with_spin_orbit_eV_per_atom": -0.301, "band_gap_with_spin_orbit_eV": 0.0, "states_at_fermi_level_with_spin_orbit_per_eV_per_atom": 0.73, "dimensions_of_bonding": 3, "is_polar": false, "nearest_neighbours_Å": {"Ti–W": 2.71, "Ti–Au": 2.83}, "neighbours": {"Ti": "4 W at 2.71 Å, 4 Au at 2.83 Å and 6 Ti (1 at 2.93, 4 at 3.23 and 1 at 3.35 Å)", "W": "8 Ti at 2.71 Å, 2 Au at 3.14 Å and 4 W at 3.23 Å", "Au": "8 Ti at 2.83 Å, 2 W at 3.14 Å and 4 Au at 3.23 Å"}, "lowest_mixture_of_other_formulas": [{"formula": "Ti3Au", "space_group": "Pm-3n", "share_of_atoms": 0.4, "formation_energy_eV_per_atom": -0.387, "structure_is_from": "the Materials Project"}, {"formula": "TiAu", "space_group": "Pmma", "share_of_atoms": 0.3, "formation_energy_eV_per_atom": -0.478, "structure_is_from": "the Materials Project"}, {"formula": "TiW5", "space_group": "Cmmm", "share_of_atoms": 0.3, "formation_energy_eV_per_atom": -0.078, "structure_is_by_analogy": true}], "energy_above_that_mixture_meV_per_atom": 36}, "notes_on_the_results": {"notes": ["No lower state came from starting with parallel or opposed spins."]}, "run_times": {"relaxation_and_ground_state": ["The learned potential PET-MAD, first guess at the structure, which DFT may not use (4 atoms): 10 s on 4 vCPUs (AMD EPYC).", "Our DFT code, r²SCAN single point, 11 runs: from 6 s (4 atoms, 128 k-points, spin-polarised) to 17 s (8 atoms, 256 k-points, spin-polarised, light settings) on 4 vCPUs (AMD EPYC), summing to 1.9 min.", "Our DFT code, r²SCAN relaxation (4 atoms, 576 k-points, 5 steps): 11 s on 4 vCPUs (AMD EPYC).", "Our DFT code, r²SCAN relaxation (4 atoms, 3,150 k-points, 5 steps): 11 s on 16 vCPUs (AMD EPYC).", "Our DFT code, r²SCAN single point with band energies (4 atoms, 648 k-points, bands at 306 k-points): 11 s on 4 vCPUs (AMD EPYC).", "Our DFT code, r²SCAN single point with density of states (4 atoms, 2,250 k-points): 19 s on 4 vCPUs (AMD EPYC).", "Our DFT code, r²SCAN+SOC single point with density of states (4 atoms, 2,250 k-points): 16 s on 16 vCPUs (AMD EPYC).", "Together these used 18 vCPU-minutes."]}}